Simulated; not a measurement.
{"formula": "KLaO2", "space_group": "R-3m", "property": "Seebeck coefficient against doping and temperature", "of": {"carriers": "holes"}, "method": {"name": "Boltzmann equation at a constant relaxation time, on HSE06's bands with spin–orbit coupling, as our own script fitted them to its levels and r²SCAN's", "program": "The DFT code and BoltzTraP2 26.3.1", "known_error": "In our only tests with gaps over 1 eV in r²SCAN, on three oxides and TiCoSb, whose gaps reach 2.2 eV, it fell short of all 14 measured coefficients, typically by a third."}, "notes": ["BoltzTraP2 interpolated the bands from 155 k-points that symmetry leaves distinct, and misses further points near the edges by about 1 meV.", "Each mass is that of one parabolic band with as many holes and the same conductivity or Seebeck coefficient.", "The values without an axis are for grains of all orientations side by side.", "While one sign of carrier conducts, the coefficient depends on how the relaxation time changes with energy, and not on its length. The second set of values has scattering in proportion to the density of states, which in doped crystals missed measurements by more, nearly always falling short, and sometimes had the wrong sign.", "Doping only moves the Fermi level in the static crystal's bands, which is crude at 10²¹ per cm³. Phonon drag and polarons are left out, and whether the crystal can be so doped or so heated isn't calculated.", "The remaining notes are on the crystal's structure and ground state.", "The gap in r²SCAN is typically 20 to 30% too narrow, by our tests."], "caution": "Some of these results are doubtful; see the notes after them.", "values": {"net_doping_per_cm3": [1e+18, 1e+19, 1e+20, 1e+21], "seebeck_coefficient_microvolt_per_K": {"300 K": [700, 502, 310, 151], "600 K": [817, 618, 421, 231], "900 K": [874, 676, 477, 282]}, "seebeck_coefficient_with_scattering_by_density_of_states_microvolt_per_K": {"300 K": [602, 404, 211, 46], "600 K": [724, 526, 328, 141], "900 K": [795, 597, 399, 207]}, "seebeck_coefficient_by_axis_microvolt_per_K": {"a": {"300 K": [701, 503, 311, 152], "600 K": [818, 619, 422, 231], "900 K": [875, 677, 478, 284]}, "c": {"300 K": [692, 494, 302, 145], "600 K": [810, 612, 414, 224], "900 K": [864, 666, 468, 272]}}, "conductivity_over_relaxation_time_1e18_per_ohm_m_s": {"300 K": [0.013, 0.13, 1.2, 9.8], "600 K": [0.0068, 0.068, 0.67, 6.1], "900 K": [0.0047, 0.047, 0.46, 4.4]}, "conductivity_over_relaxation_time_by_axis_1e18_per_ohm_m_s": {"a": {"300 K": [0.017, 0.17, 1.6, 13], "600 K": [0.0092, 0.091, 0.9, 8.2], "900 K": [0.0063, 0.063, 0.62, 5.9]}, "c": {"300 K": [0.0043, 0.043, 0.41, 3.1], "600 K": [0.0022, 0.022, 0.21, 1.9], "900 K": [0.0014, 0.014, 0.14, 1.3]}}, "fermi_level_below_the_valence_band_top_eV": {"300 K": [-0.14, -0.08, -0.02, 0.05], "600 K": [-0.37, -0.25, -0.13, -0.01], "900 K": [-0.62, -0.44, -0.27, -0.08]}, "conductivity_mass_in_electron_masses": {"300 K": [2.2, 2.2, 2.3, 2.9], "600 K": [4.1, 4.1, 4.2, 4.6], "900 K": [6.0, 6.0, 6.1, 6.4]}, "seebeck_mass_in_electron_masses": {"300 K": [5.0, 5.0, 5.1, 6.2], "600 K": [6.1, 6.1, 6.1, 6.2], "900 K": [6.3, 6.3, 6.3, 6.3]}, "highest_power_factor_over_relaxation_time_1e10_W_per_m_K2_s": {"300 K": 22, "600 K": 32, "900 K": 35}, "doping_at_that_power_factor_per_cm3": {"300 K": 1e+21, "600 K": 1e+21, "900 K": 1e+21}, "seebeck_coefficient_at_that_power_factor_microvolt_per_K": {"300 K": 151, "600 K": 231, "900 K": 282}, "gap_of_these_bands_eV": 5.15}, "structure": {"cell": {"a": 3.717, "c": 18.651}, "sites": [["K", "3a", 0, 0, 0], ["La", "3b", 0, 0, 0.5], ["O", "6c", 0, 0, 0.2311]], "relaxed_in": "r²SCAN", "starting_structure": "a measured one from the Crystallography Open Database"}, "ground_state": {"method": "r²SCAN", "program": "dft", "energy_above_hull_meV_per_atom": 0, "magnetic_order": "none"}, "notes_on_the_results": {"notes": ["The bands are r²SCAN's, corrected by a fit to HSE06's own levels at 58 k-points. Near the edges the fit misses a point that is left out of it by about 3 meV, on average.", "The bands have a gap of 5.15 eV, against a gap of 4.16 eV in r²SCAN with spin–orbit coupling. HSE06 places f bands only roughly, so these results would be unreliable if the narrow f bands of La lay near a band edge, which this calculation doesn't tell.", "Within 0.3 eV of their top, the valence bands have maxima at the zone-boundary point k = (0, 0.5, 1) (3 valleys), at a point near k = (0.31, 0.31, 0) (2 valleys, 0.08 eV lower), at the zone-boundary point k = (0, 0.5, 1) (3 valleys, 0.16 eV lower) and at Γ (one valley, 0.26 eV lower). Here k is in the reciprocal axes of the conventional cell. Valleys with a barrier of under 15 meV between them count as one.", "The highest power factor is sought among the dopings of 10¹⁷ to 10²¹ per cm³ that give the coefficient the carriers' own sign, and leave the Fermi level within 0.5 eV of the gap. At 300, 600 and 900 K it is still rising at one of those limits."]}, "run_times": {"this_property": ["r²SCAN+SOC single point with band energies, 5 runs (4 atoms, 108 k-points): from 8 s (bands at 26 k-points) to 17 s (bands at 58 k-points) on 4 vCPUs (Intel Xeon), summing to 56 s.", "Gaussian-process model of a hybrid's correction to the bands, 3 runs: 1 s each on 4 vCPUs (AMD EPYC), summing to 3 s.", "HSE06+SOC single point with band energies, 2 runs (4 atoms, 64 k-points, light settings): 20 s (bands at 20 k-points) and 29 s (bands at 28 k-points) on 16 vCPUs (AMD EPYC).", "BoltzTraP2, band interpolation and Boltzmann transport (4 atoms, 6 bands, 155 irreducible k-points): 7 s on 4 vCPUs (AMD EPYC).", "BoltzTraP2, band interpolation and search for valleys (4 atoms, 6 bands, 155 irreducible k-points): 4 s on 4 vCPUs (AMD EPYC).", "Together these used 18 vCPU-minutes."]}}